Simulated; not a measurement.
{"formula": "Sc8Zr2In", "space_group": "C2/m", "property": "magnetic moments under pressure", "method": {"name": "r²SCAN, from cells of slightly less and more volume with the shape and atoms relaxed, at 0 K", "program": "dft", "known_error": "In our tests of r²SCAN on three strongly magnetic metals, the net moment's fall with pressure was within 12% of the measured one in two of them, but three times too small in YFe₂, and in 29 crystals whose d ln m/d ln V was 1 or more, another meta-GGA found no magnetic order in half, and typically differed by a factor of two in the rest."}, "caution": "Some of these results are doubtful; see the notes after them.", "values": {"log_moment_slope_with_log_volume": null, "hydrostatic_bulk_modulus_GPa": 60.8}, "structure": {"cell": {"a": 16.596, "b": 4.541, "c": 7.266, "beta": 105.2}, "sites": [["Sc", "4i", 0.0946, 0, 0.4412], ["Sc", "4i", 0.1811, 0, 0.9039], ["Sc", "4i", 0.36, 0, 0.8197], ["Sc", "4i", 0.4565, 0, 0.276], ["Zr", "4i", 0.2805, 0, 0.3804], ["In", "2a", 0, 0, 0]], "relaxed_in": "r²SCAN", "starting_structure": "a calculated one from the Alexandria database"}, "ground_state": {"method": "r²SCAN", "program": "dft", "energy_above_hull_meV_per_atom": 59, "magnetic_order": "ferromagnetic", "kind_of_order_is_decided_in_this_method": false}, "notes_on_the_results": {"notes": ["With 2% less and more volume (steps of 0.02 in ln V), and the shape and atoms relaxed, in the same magnetic order, the pressure changes by +1.23 and −1.20 GPa, which is a bulk modulus of 60.8 GPa. Each 1% of volume changes a by 0.32%, b by 0.38% and c by 0.32%, and the angles too.", "The integral of the spin density's size, which is 0.26 μB per atom, changes by −23.78% when squeezed and by +10.28% when stretched. Those make no single slope, as where the spin state changes. The squeezed side alone gives a d ln m/d ln V of 11.89 and the stretched side 5.14, and neither counts as a result.", "The remaining notes are on the crystal's structure and ground state.", "The magnetic order is undecided, since the lowest states are too close to rank with confidence. DFT often gives a metal weak moments that the real one lacks, so this one's may not be real."]}, "run_times": {"this_property": ["r²SCAN relaxation in a fixed cell, 9 runs (11 atoms, 405 k-points, spin-polarised): from 60 s (3 steps) to 5.3 min (4 steps) on 16 vCPUs, summing to 22 min."]}}